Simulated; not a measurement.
{"formula": "ZrCo", "space_group": "Pm-3m", "property": "relaxed structure and ground state", "method": {"name": "BEEF-vdW", "program": "VASP 6.6.1", "in_general": "The crystal is relaxed with density functional theory in VASP, a plane-wave PAW code, using BEEF-vdW, a nonlocal van der Waals functional that was trained on molecules, solids and surfaces, with spin. DFT starts from a learned potential's guess (PET-MAD or PET-OMat) where that lies near the starting structure, and from the starting structure too where the guess goes far. A few collinear magnetic orders are tried wherever a moment survives, and the relaxation keeps the starting symmetry unless such an order lowers it. All this is at 0 K, for perfectly ordered crystals, without zero-point energy, spin–orbit coupling or a Hubbard U. VASP gives the energies, forces and stresses, and our own optimiser moves the atoms and the cell, with the stress corrected for the finite cutoff."}, "caution": "Some of these results are doubtful; see the notes after them.", "structure": {"cell": {"a": 3.209}, "sites": [["Zr", "1a", 0, 0, 0], ["Co", "1b", 0.5, 0.5, 0.5]], "relaxed_in": "BEEF-vdW", "starting_structure": "a measured one from the Crystallography Open Database", "before_relaxation": {"space_group": "Pm-3m", "cell": {"a": 3.194}, "sites": [["Zr", "1a", 0, 0, 0], ["Co", "1b", 0.5, 0.5, 0.5]]}}, "values": {"volume_Å3_per_atom": 16.52, "density_g_per_cm3": 7.55, "formation_energy_eV_per_atom": -0.311, "band_gap_eV": 0.0, "magnetic_order": "ferromagnetic", "net_spin_moment_μB_per_formula_unit": 0.95, "largest_atomic_spin_moment_μB": 1.17}, "measured": ["Measured at an unlisted temperature: a = 3.194 Å (Vestnik Moskovskogo Universiteta, Khimiya 23, 35, 1968; COD 1524036). The relaxed volume is 1.4% larger."], "notes_on_the_results": {"notes": ["Relaxed ZrCo: space group Pm-3m, 2 atoms in the primitive cell, 16.52 Å³ per atom, 7.55 g/cm³", "Neighbours: Zr has 8 Co at 2.78 Å and 6 Zr at 3.21 Å. Co has 8 Zr at 2.78 Å and 6 Co at 3.21 Å.", "Formation energy: −0.311 eV per atom, from hcp Zr (space group P6_3/mmc) and ferromagnetic hcp Co (space group P6_3/mmc).", "Magnetism: undecided, since the lowest states are too close to rank with confidence. One has opposed spins and no net moment, and the results here are for another, which is ferromagnetic, with a net moment of 0.95 μB per formula unit (μ₀M = 0.336 T). The moments within atomic spheres, whose radii are about 0.4 of each atom's shortest bond and so grow with it, are Zr −0.09, Co 1.17 μB.", "This is the lowest state found from six collinear starts. On the structure relaxed from parallel spins, rougher runs with fewer k-points give the states these energies in meV per Co, by the share of Co–Co pairs that are opposed: parallel, 0; 1/6 at 3.21 Å, +7.1; all at 3.21 Å, +30; 1/3 at 3.21 Å, +35. With each relaxed and with the full k-points, the best other state lies 0.1 meV per Co higher. The best other state turns over less often than the simplest orders do, as with two layers up and two down, or unevenly, as with one spin in four. The lowest of those simplest orders lies at +31 meV per Co with the full k-points. The list leaves out further states, from +39 up.", "Band gap (BEEF-vdW): none, so it is a metal. The density of states at the Fermi level, averaged over about 0.1 eV, is 0.68 per eV per atom. Its spin polarisation is 59%, in favour of the majority spin."]}, "run_times": {"this_calculation": ["The learned potential PET-OMat, first guess at the structure, which DFT may not use (2 atoms): 5 s on 4 vCPUs (AMD EPYC).", "VASP, BEEF-vdW single point, 10 runs: from 14 s (2 atoms, 128 k-points, spin-polarised, light settings) to 6.8 min (8 atoms, 864 k-points, spin-polarised) on 16 vCPUs, summing to 19 min.", "The learned potential PET-OMat, finite-difference Hessian to precondition DFT's relaxation, 6 runs: from 5 s (2 atoms) to 23 s (8 atoms) on 4 vCPUs (AMD EPYC), summing to 70 s.", "VASP, BEEF-vdW relaxation, 6 runs (spin-polarised): from 2.6 min (2 atoms, 1,372 k-points, 3 steps) to 23 min (8 atoms, 864 k-points, 4 steps) on 16 vCPUs, summing to 62 min.", "VASP, BEEF-vdW single point with band energies (2 atoms, 3,456 k-points, bands at 140 k-points, spin-polarised): 79 s on 16 vCPUs (AMD EPYC).", "Together these used 22 vCPU-hours."]}}